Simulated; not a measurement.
{"formula": "LiNb6Cl19", "space_group": "Pmma", "property": "point defect", "of": {"defect": "Se on Cl's site", "site": ["Cl", "4j", 0.1547, 0.5, 0.9345]}, "method": {"name": "HSE06 supercell at one k-point, with the atoms held where r²SCAN+rVV10 left them after a search in PBEsol, and corrected for its size", "program": "VASP 6.6.1, with our DFT code for the band gap and the permittivities, and pydefect 0.10.1 for the correction"}, "notes": ["Charges from +1 to −1 were calculated, in a supercell of 104 atoms whose images lie 9.3 Å apart. There, at one mean-value k-point, away from Γ, VASP relaxed ten defect structures with PBEsol, and then, with r²SCAN+rVV10, the best at each charge that the defect held. A relaxation stops, often at its first step in the second functional, once it is predicted to gain under 4 meV more in the first or 8 meV in the second, and that gain is counted. One that runs out of steps may have up to 50 meV left. The size correction (after Kumagai and Oba) uses a static permittivity of 4.1 to 7.5 by axis. Of three sites it is on the one that is lowest at a charge of −1, by 0.41 and 1.18 eV in PBEsol. Its other charges were started only there, and on another site its levels may differ. Of the eight sites that Cl has, only three were calculated.", "Only the nearest neighbours are listed, so longer bonds may be left out."], "caution": "Some of these results are doubtful; see the notes after them.", "structure": {"cell": {"a": 28.051, "b": 6.772, "c": 6.411}, "sites": [["Li", "2a", 0, 0, 0], ["Nb", "4j", 0.1893, 0.5, 0.2832], ["Nb", "8l", 0.1057, 0.2879, 0.1561], ["Cl", "2f", 0.25, 0.5, 0.5806], ["Cl", "4i", 0.0557, 0, 0.3099], ["Cl", "4i", 0.1534, 0, 0.0119], ["Cl", "4j", 0.0505, 0.5, 0.3373], ["Cl", "4j", 0.1547, 0.5, 0.9345], ["Cl", "4k", 0.25, 0.2619, 0.1356], ["Cl", "8l", 0.0552, 0.2539, 0.8573], ["Cl", "8l", 0.1507, 0.2456, 0.4795]], "relaxed_in": "r²SCAN+rVV10", "starting_structure": "a measured one from the Crystallography Open Database"}, "values": {"host_band_gap_eV": 1.68, "stable_charges": [0, -1], "transition_levels": [{"charges": "0/-1", "above_valence_band_eV": 1.17, "below_conduction_band_eV": 0.51}]}, "ground_state": {"method": "r²SCAN+rVV10", "program": "our DFT code", "energy_above_hull_meV_per_atom": 0, "magnetic_order": "none"}, "notes_on_the_results": {"notes": ["VASP then ran HSE06 on three of the defect's structures and on the perfect cell, with the atoms held. Those are the states that were stable in r²SCAN or might become so, and the hybrid hasn't tested any other charge. The valence-band top is the perfect cell's highest level, moved by r²SCAN's step from its k-point to the true top, and the gap of 1.7 eV is HSE06's by our DFT code.", "As the Fermi level rises through the gap, the defect's charge goes from 0 to −1. (0/−1) lies 1.17 eV above the valence-band top and 0.51 eV below the conduction-band bottom. No positive state was found to be stable in the gap (though the crossing (+1/0) lies only 0.13 eV inside the valence band).", "Counting from the valence-band top, the study from r²SCAN+rVV10's energies, in the same gap, has (+1/0) at 0.22 eV; (0/−1) at 1.13 eV.", "At a charge of −1, it has 3 Nb at 2.49 Å, where Cl had 3 Nb at 2.44 Å. At a charge of 0, with one unpaired electron and 55% of the atoms' spin on one Nb, it has 3 Nb at 2.49 to 2.53 Å, where Cl had 3 Nb at 2.44 Å.", "At a charge of +1, HSE06 leaves a force of 0.9 eV/Å, net of any in the perfect cell, on an atom of a localised state that misses being stable by 0.13 eV, so that state might gain up to some tenths of an eV by relaxing.", "The remaining notes are on the crystal's structure and ground state.", "At its size, the gap in r²SCAN+rVV10 is typically 20 to 40% too narrow, by our tests, and can be under half the real one."], "on_the_method": {"known_error": "Only two deep acceptors' levels were checked, which were 0.06 and 0.13 eV deeper than measured."}}, "run_times": {"this_property": ["Our DFT code, r²SCAN single point, 2 runs (52 atoms): 12 s (12 k-points) and 36 s (32 k-points) on 16 vCPUs (AMD EPYC).", "Our DFT code, r²SCAN single point with band energies, 4 runs (52 atoms): from 22 s (25 k-points, bands at 4 k-points) to 43 s (24 k-points, bands at 62 k-points) on 16 vCPUs, summing to 2.3 min.", "Our DFT code, HSE06 single point with band energies (52 atoms, 9 k-points, bands at 2 k-points): 10 min on 32 vCPUs (Intel Xeon).", "Our DFT code, r²SCAN DFPT Γ-point phonons, permittivity and Born charges with their ground state (52 atoms, 24 k-points, further k-points of its own for the field's response): 15 min on 16 vCPUs (Intel Xeon).", "pydefect, finite-size charge corrections, 12 runs: 2 to 4 s each on 4 vCPUs (AMD EPYC), summing to 40 s.", "Its runs, timed or not, include those on the perfect crystal, and the semilocal search for the defect's structures."]}}